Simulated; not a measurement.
{"formula": "Y2O3", "space_group": "Ia-3", "property": "the elastic constants, and the bulk, shear and Young's moduli, in a hybrid", "method": {"name": "small strains in a hybrid, starting from the crystal as relaxed in r²SCAN0", "program": "dft", "run_in": "r²SCAN0", "as_run": ["The DFT code strained the relaxed crystal in r²SCAN0. Its stresses are corrected for a coarse k-mesh by runs of r²SCAN."], "in_general": "The crystal is strained slightly along each independent direction, in the hybrid that relaxed it and its own magnetic order. Each cell's atoms are relaxed on a coarse k-mesh, and r²SCAN's change of stress on a fine one corrects for that, except in a magnetic or correlated insulator, or where a strain nearly closes r²SCAN's gap. The moduli are Hill's means at 0 K. The DFT code relaxes the crystal and each strained cell's atoms, and gives the stresses. Our own scripts combine them and fit the constants."}, "notes": ["The DFT code strained the relaxed crystal in r²SCAN0. Its stresses are corrected for a coarse k-mesh by runs of r²SCAN."], "structure": {"cell": {"a": 10.57}, "sites": [["Y", "8a", 0, 0, 0], ["Y", "24d", 0.2827, 0, 0.25], ["O", "48e", 0.0983, 0.1407, 0.6301]], "relaxed_in": "r²SCAN0", "starting_structure": "a measured one from the Crystallography Open Database"}, "values": {"bulk_modulus_in_GPa": 156, "shear_modulus_in_GPa": 70, "Young's_modulus_in_GPa": 183}, "notes_on_the_results": {"notes": ["Elastic constants in GPa (atoms relaxed under strains of about 1%): C₁₁ = 233, C₁₂ = 117, C₄₄ = 79.2.", "A polycrystal, by Hill's mean: bulk modulus 156 GPa, shear modulus 70.1 GPa, Young's modulus 183 GPa, Poisson's ratio 0.30.", "Held at the hybrid's lattice and not its own, and with its atoms relaxed, r²SCAN gives a bulk modulus of 156 GPa and a shear modulus of 66.2 GPa."]}, "run_times": {"this_calculation": ["r²SCAN relaxation in a fixed cell for the elastic constants, 3 runs (40 atoms, 32 k-points): from 27 s (4 steps) to 1.8 min (5 steps) on 16 vCPUs, summing to 2.9 min.", "r²SCAN0 relaxation in a fixed cell for the elastic constants, 2 runs (40 atoms, 2×2×2 k-mesh, 4 steps): 7.5 to 10 min each on 16 vCPUs.", "r²SCAN single point for the elastic constants, 2 runs (40 atoms, 2×2×2 k-mesh): 11 s each on 4 vCPUs (AMD EPYC).", "r²SCAN single point for the elastic constants, 2 runs (40 atoms, 32 k-points): 16 to 24 s each on 16 vCPUs.", "Together these used 5.8 vCPU-hours."]}}